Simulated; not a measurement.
{"formula": "BaSnBi", "space_group": "Cmcm", "property": "electric field gradients and quadrupole couplings", "method": {"name": "r²SCAN+rVV10", "program": "dft", "known_error": "In our tests on 74 crystals, 83 quadrupole couplings of various elements lay typically 10% from the measured ones, and within 25% four times in five, though small ones can be far off."}, "notes": ["The gradients are for atoms at rest. Vzz is the tensor's principal value of largest size. A coupling is the size of eQVzz/h, for the isotope's tabulated quadrupole moment Q (Stone, IAEA, INDC(NDS)-0833, 2021, and for Bi arXiv:2503.19488). The gradients are calculated with harder PAW data than usual, which can change the gradients at elements other than Bi by about a tenth.", "Spin–orbit coupling is left out, which can move the gradients at and beside Sn and Bi. In our tests it moved some heavy elements' by next to nothing, and Bi's in Bi₂Se₃ by over half."], "caution": "Some of these results are doubtful; see the notes after them.", "structure": {"cell": {"a": 4.859, "b": 12.539, "c": 6.942}, "sites": [["Ba", "4c", 0, 0.3215, 0.25], ["Sn", "4a", 0, 0, 0], ["Bi", "4c", 0, 0.6108, 0.25]], "relaxed_in": "r²SCAN+rVV10", "starting_structure": "a calculated one from the Alexandria database"}, "values": {"sites": {"Ba": {"Vzz_1e21_V_per_m2": -0.42, "asymmetry": 0.58, "isotope": "137Ba", "quadrupole_coupling_size_MHz": 2.39, "highest_NQR_line_MHz": 1.26}, "Sn": {"Vzz_1e21_V_per_m2": -22.9, "asymmetry": 0.18}, "Bi": {"Vzz_1e21_V_per_m2": 50.5, "asymmetry": 0.58, "Vzz_axis": "along a", "isotope": "209Bi", "quadrupole_coupling_size_MHz": 515, "highest_NQR_line_MHz": 83.5}}}, "ground_state": {"method": "r²SCAN+rVV10", "program": "dft", "energy_above_hull_meV_per_atom": 57, "magnetic_order": "none"}, "notes_on_the_results": {"notes": ["By Löwdin's projections, Bi's p orbital along the axis of Vzz holds 1.03 electrons, and the two across it 1.23 each on average. These counts move charge from anions to cations, so they compare only between sites with like neighbours, and to about 0.03 electron. In our tests such counts followed large changes of a gradient, but not always those of about 10%.", "At Ba and Sn, a coarser mesh of k-points may change the gradient by up to a quarter, or by 0.04 × 10²¹ V/m² where it is small."]}, "run_times": {"this_property": ["r²SCAN+rVV10 single point with electric field gradients, 2 runs (6 atoms, 800 eV cutoff): 37 s (900 k-points) and 54 s (1,920 k-points) on 16 vCPUs (AMD EPYC).", "r²SCAN+rVV10 single point (6 atoms, 400 k-points): 30 s on 4 vCPUs (AMD EPYC).", "Together these used 26 vCPU-minutes."]}}